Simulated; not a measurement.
{"series": "On HfF₄(100) with one added HfF₄ unit, one Hf atom takes one NMe₂ after another", "what_changes": "their number", "about": "These values are gathered from the members' own records, and the series may have further members that aren't given here. A pair of members is compared in the methods that have both. The methods disagree on it if two put it in opposite orders, each by more than any stated margin, and it's otherwise too close to tell if one is within that margin. Signs are counted likewise. A percentage is null where the mean size is within the margin. Agreement between methods doesn't show that they're right.", "quantities": [{"quantity": "the energy to take up the last ligand from its acid, in eV", "methods_and_checks": ["A model of a step in thermal atomic layer etching. Materials and reagents are varied systematically, so this pair needn't be a known or workable etch. Each value is the energy of its equation's right side less the left, so a large positive one is a very unfavourable step. What isn't in square brackets is a gas. Each gas is the one written molecule, though some would condense or form dimers, as those of Al and Ga do strongly. Plane-wave PAW DFT, with no zero-point terms. Learned potentials proposed the structures, r²SCAN+rVV10 converged them, and any other method is a single point on those. RPBE has no dispersion term, so can put a state that dispersion binds, as it does a large adsorbed molecule, far too high. This sort missed our check against the temperatures at which chlorosilanes and TiCl₄ begin to etch fluoride powders, which tests only an order. Over 17 cases, the energy of an atom's whole removal from one flat face in r²SCAN+rVV10 put 28 of 38 like pairs (74%) in the measured order, where the mark was 75% and chance gives 50%. Those cases rest on seven slabs, and no other ligand or sort of surface was tested. With two or more ligands on the atom, one search alone can miss a far lower form. "], "members": [{"member": "1", "note": "[surface] + HNMe₂ → [Hf with 1 NMe₂] + HF. It starts from a rebuilt surface, 0.09 eV below the prepared one in r²SCAN+rVV10, in which the Hf atom has 6 F as neighbours. HSE06-D3(BJ), rev-vdW-DF2 and above all RPBE put the prepared surface below the rebuilt one, which shifts their values wherever only one side is rebuilt. With 1 NMe₂, the Hf atom has moved 2.2 Å from its place in the rebuilt surface. NMe₂ is dimethylamide.", "r²SCAN+rVV10": 0.53, "ωB97M-V": 0.62}, {"member": "2", "note": "[Hf with 1 NMe₂] + HNMe₂ → [Hf with 2 NMe₂] + HF. It starts from a rebuilt surface, 0.09 eV below the prepared one in r²SCAN+rVV10, in which the Hf atom has 6 F as neighbours. HSE06-D3(BJ), rev-vdW-DF2 and above all RPBE put the prepared surface below the rebuilt one, which shifts their values wherever only one side is rebuilt. With 1 NMe₂, the Hf atom has moved 2.2 Å from its place in the rebuilt surface. With 2 NMe₂, the Hf atom has moved 2.1 Å from its place in the rebuilt surface. NMe₂ is dimethylamide.", "r²SCAN+rVV10": 0.67, "HSE06-D3(BJ)": 0.62, "rev-vdW-DF2": 0.65, "RPBE": 1.24, "ωB97M-V": 0.62}, {"member": "3", "note": "[Hf with 2 NMe₂] + HNMe₂ → [Hf with 3 NMe₂] + HF. It starts from a rebuilt surface, 0.09 eV below the prepared one in r²SCAN+rVV10, in which the Hf atom has 6 F as neighbours. HSE06-D3(BJ), rev-vdW-DF2 and above all RPBE put the prepared surface below the rebuilt one, which shifts their values wherever only one side is rebuilt. With 2 NMe₂, the Hf atom has moved 2.1 Å from its place in the rebuilt surface. With 3 NMe₂, the Hf atom has moved 2.3 Å from its place in the rebuilt surface, and is already partly removed. NMe₂ is dimethylamide.", "r²SCAN+rVV10": 1.06, "HSE06-D3(BJ)": 0.98, "rev-vdW-DF2": 1.03, "ωB97M-V": 1.01}, {"member": "4", "note": "[Hf with 3 NMe₂] + HNMe₂ → [Hf with 4 NMe₂] + HF. It starts from a rebuilt surface, 0.09 eV below the prepared one in r²SCAN+rVV10, in which the Hf atom has 6 F as neighbours. HSE06-D3(BJ), rev-vdW-DF2 and above all RPBE put the prepared surface below the rebuilt one, which shifts their values wherever only one side is rebuilt. With 3 NMe₂, the Hf atom has moved 2.3 Å from its place in the rebuilt surface, and is already partly removed. With 4 NMe₂, the Hf atom has moved 2.8 Å from its place in the rebuilt surface, and is already partly removed. NMe₂ is dimethylamide.", "r²SCAN+rVV10": 1.41, "HSE06-D3(BJ)": 1.31, "rev-vdW-DF2": 1.36, "ωB97M-V": 1.38}]}, {"quantity": "the energy for the atom to leave with its ligands, in eV", "methods_and_checks": ["A model of a step in thermal atomic layer etching. Materials and reagents are varied systematically, so this pair needn't be a known or workable etch. Each value is the energy of its equation's right side less the left, so a large positive one is a very unfavourable step. What isn't in square brackets is a gas. Each gas is the one written molecule, though some would condense or form dimers, as those of Al and Ga do strongly. Plane-wave PAW DFT, with no zero-point terms. Learned potentials proposed the structures, r²SCAN+rVV10 converged them, and any other method is a single point on those. RPBE has no dispersion term, so can put a state that dispersion binds, as it does a large adsorbed molecule, far too high. This sort missed our check against the temperatures at which chlorosilanes and TiCl₄ begin to etch fluoride powders, which tests only an order. Over 17 cases, the energy of an atom's whole removal from one flat face in r²SCAN+rVV10 put 28 of 38 like pairs (74%) in the measured order, where the mark was 75% and chance gives 50%. Those cases rest on seven slabs, and no other ligand or sort of surface was tested. With two or more ligands on the atom, one search alone can miss a far lower form. "], "members": [{"member": "1", "note": "[Hf with 1 NMe₂] → [vacancy] + HfF₃(NMe₂). It starts from a rebuilt surface, 0.09 eV below the prepared one in r²SCAN+rVV10, in which the Hf atom has 6 F as neighbours. HSE06-D3(BJ), rev-vdW-DF2 and above all RPBE put the prepared surface below the rebuilt one, which shifts their values wherever only one side is rebuilt. With 1 NMe₂, the Hf atom has moved 2.2 Å from its place in the rebuilt surface.", "r²SCAN+rVV10": 2.78, "HSE06-D3(BJ)": 2.39, "rev-vdW-DF2": 2.01, "ωB97M-V": 2.75}, {"member": "2", "note": "[Hf with 2 NMe₂] → [vacancy] + HfF₂(NMe₂)₂. It starts from a rebuilt surface, 0.09 eV below the prepared one in r²SCAN+rVV10, in which the Hf atom has 6 F as neighbours. HSE06-D3(BJ), rev-vdW-DF2 and above all RPBE put the prepared surface below the rebuilt one, which shifts their values wherever only one side is rebuilt. With 2 NMe₂, the Hf atom has moved 2.1 Å from its place in the rebuilt surface.", "r²SCAN+rVV10": 3.27, "HSE06-D3(BJ)": 2.87, "rev-vdW-DF2": 2.48, "RPBE": 0.19, "ωB97M-V": 3.27}, {"member": "3", "note": "[Hf with 3 NMe₂] → [vacancy] + HfF(NMe₂)₃. It starts from a rebuilt surface, 0.09 eV below the prepared one in r²SCAN+rVV10, in which the Hf atom has 6 F as neighbours. HSE06-D3(BJ), rev-vdW-DF2 and above all RPBE put the prepared surface below the rebuilt one, which shifts their values wherever only one side is rebuilt. With 3 NMe₂, the Hf atom has moved 2.3 Å from its place in the rebuilt surface, and is already partly removed.", "r²SCAN+rVV10": 3.4, "HSE06-D3(BJ)": 3.03, "rev-vdW-DF2": 2.58, "RPBE": 0.05, "ωB97M-V": 3.45}, {"member": "4", "note": "[Hf with 4 NMe₂] → [vacancy] + Hf(NMe₂)₄. It starts from a rebuilt surface, 0.09 eV below the prepared one in r²SCAN+rVV10, in which the Hf atom has 6 F as neighbours. HSE06-D3(BJ), rev-vdW-DF2 and above all RPBE put the prepared surface below the rebuilt one, which shifts their values wherever only one side is rebuilt. With 4 NMe₂, the Hf atom has moved 2.8 Å from its place in the rebuilt surface, and is already partly removed.", "r²SCAN+rVV10": 3.33, "HSE06-D3(BJ)": 2.95, "rev-vdW-DF2": 2.48, "ωB97M-V": 3.36}]}, {"quantity": "the energy of the whole removal from this site, in eV", "methods_and_checks": ["A model of a step in thermal atomic layer etching. Materials and reagents are varied systematically, so this pair needn't be a known or workable etch. Each value is the energy of its equation's right side less the left, so a large positive one is a very unfavourable step. What isn't in square brackets is a gas. Each gas is the one written molecule, though some would condense or form dimers, as those of Al and Ga do strongly. Plane-wave PAW DFT, with no zero-point terms. Learned potentials proposed the structures, r²SCAN+rVV10 converged them, and any other method is a single point on those. RPBE has no dispersion term, so can put a state that dispersion binds, as it does a large adsorbed molecule, far too high. This sort missed our check against the temperatures at which chlorosilanes and TiCl₄ begin to etch fluoride powders, which tests only an order. Over 17 cases, the energy of an atom's whole removal from one flat face in r²SCAN+rVV10 put 28 of 38 like pairs (74%) in the measured order, where the mark was 75% and chance gives 50%. Those cases rest on seven slabs, and no other ligand or sort of surface was tested. With two or more ligands on the atom, one search alone can miss a far lower form. "], "members": [{"member": "1", "note": "[surface] + HNMe₂ → [vacancy] + HfF₃(NMe₂) + HF. It starts from a rebuilt surface, 0.09 eV below the prepared one in r²SCAN+rVV10, in which the Hf atom has 6 F as neighbours. HSE06-D3(BJ), rev-vdW-DF2 and above all RPBE put the prepared surface below the rebuilt one, which shifts their values wherever only one side is rebuilt.", "r²SCAN+rVV10": 3.31, "HSE06-D3(BJ)": 2.65, "rev-vdW-DF2": 2.32, "ωB97M-V": 3.36}, {"member": "2", "note": "[surface] + 2 HNMe₂ → [vacancy] + HfF₂(NMe₂)₂ + 2 HF. It starts from a rebuilt surface, 0.09 eV below the prepared one in r²SCAN+rVV10, in which the Hf atom has 6 F as neighbours. HSE06-D3(BJ), rev-vdW-DF2 and above all RPBE put the prepared surface below the rebuilt one, which shifts their values wherever only one side is rebuilt.", "r²SCAN+rVV10": 4.47, "HSE06-D3(BJ)": 3.74, "rev-vdW-DF2": 3.43, "ωB97M-V": 4.52}, {"member": "3", "note": "[surface] + 3 HNMe₂ → [vacancy] + HfF(NMe₂)₃ + 3 HF. It starts from a rebuilt surface, 0.09 eV below the prepared one in r²SCAN+rVV10, in which the Hf atom has 6 F as neighbours. HSE06-D3(BJ), rev-vdW-DF2 and above all RPBE put the prepared surface below the rebuilt one, which shifts their values wherever only one side is rebuilt.", "r²SCAN+rVV10": 5.66, "HSE06-D3(BJ)": 4.88, "rev-vdW-DF2": 4.57, "ωB97M-V": 5.7}, {"member": "4", "note": "[surface] + 4 HNMe₂ → [vacancy] + Hf(NMe₂)₄ + 4 HF. It starts from a rebuilt surface, 0.09 eV below the prepared one in r²SCAN+rVV10, in which the Hf atom has 6 F as neighbours. HSE06-D3(BJ), rev-vdW-DF2 and above all RPBE put the prepared surface below the rebuilt one, which shifts their values wherever only one side is rebuilt.", "r²SCAN+rVV10": 6.99, "HSE06-D3(BJ)": 6.11, "rev-vdW-DF2": 5.83, "ωB97M-V": 6.98}]}, {"quantity": "the energy of the whole removal from the bulk crystal, in eV", "methods_and_checks": ["A model of a step in thermal atomic layer etching. Materials and reagents are varied systematically, so this pair needn't be a known or workable etch. Each value is the energy of its equation's right side less the left, so a large positive one is a very unfavourable step. What isn't in square brackets is a gas. Each gas is the one written molecule, though some would condense or form dimers, as those of Al and Ga do strongly. Plane-wave PAW DFT, with no zero-point terms. Learned potentials proposed the structures, r²SCAN+rVV10 converged them, and any other method is a single point on those. RPBE has no dispersion term, so can put a state that dispersion binds, as it does a large adsorbed molecule, far too high. This sort missed our check against the temperatures at which chlorosilanes and TiCl₄ begin to etch fluoride powders, which tests only an order. Over 17 cases, the energy of an atom's whole removal from one flat face in r²SCAN+rVV10 put 28 of 38 like pairs (74%) in the measured order, where the mark was 75% and chance gives 50%. Those cases rest on seven slabs, and no other ligand or sort of surface was tested. With two or more ligands on the atom, one search alone can miss a far lower form. "], "members": [{"member": "1", "note": "[Hf's share of the crystal] + HNMe₂ → HfF₃(NMe₂) + HF.", "r²SCAN+rVV10": 3.83, "HSE06-D3(BJ)": 3.42, "rev-vdW-DF2": 3.03, "RPBE": 1.66, "ωB97M-V": 3.87}, {"member": "2", "note": "[Hf's share of the crystal] + 2 HNMe₂ → HfF₂(NMe₂)₂ + 2 HF.", "r²SCAN+rVV10": 4.98, "HSE06-D3(BJ)": 4.52, "rev-vdW-DF2": 4.14, "RPBE": 2.92, "ωB97M-V": 5.02}, {"member": "3", "note": "[Hf's share of the crystal] + 3 HNMe₂ → HfF(NMe₂)₃ + 3 HF.", "r²SCAN+rVV10": 6.17, "HSE06-D3(BJ)": 5.65, "rev-vdW-DF2": 5.28, "RPBE": 4.24, "ωB97M-V": 6.2}, {"member": "4", "note": "[Hf's share of the crystal] + 4 HNMe₂ → Hf(NMe₂)₄ + 4 HF.", "r²SCAN+rVV10": 7.5, "HSE06-D3(BJ)": 6.89, "rev-vdW-DF2": 6.54, "RPBE": 5.7, "ωB97M-V": 7.49}], "agreement": {"margin": 0.03, "all methods but RPBE": {"on_each_member's_sign": {"agree": 4, "disagree": 0}, "on_each_pair's_order": {"agree": 6, "disagree": 0}}, "all methods": {"on_each_member's_sign": {"agree": 4, "disagree": 0}, "on_each_pair's_order": {"agree": 6, "disagree": 0}}, "HSE06-D3(BJ) against r²SCAN+rVV10": {"on_each_member's_sign": {"agree": 4, "disagree": 0}, "on_each_pair's_order": {"agree": 6, "disagree": 0}, "mean_difference": -0.5, "mean_absolute_difference_as_percent_of_the_mean_size": 8.9, "mean_absolute_difference_in_changes_between_members_as_percent_of_their_mean_size": 5.4}, "rev-vdW-DF2 against r²SCAN+rVV10": {"on_each_member's_sign": {"agree": 4, "disagree": 0}, "on_each_pair's_order": {"agree": 6, "disagree": 0}, "mean_difference": -0.873, "mean_absolute_difference_as_percent_of_the_mean_size": 15.5, "mean_absolute_difference_in_changes_between_members_as_percent_of_their_mean_size": 4.3}, "ωB97M-V against r²SCAN+rVV10": {"on_each_member's_sign": {"agree": 4, "disagree": 0}, "on_each_pair's_order": {"agree": 6, "disagree": 0}, "mean_difference": 0.025, "mean_absolute_difference_as_percent_of_the_mean_size": 0.5, "mean_absolute_difference_in_changes_between_members_as_percent_of_their_mean_size": 1.3}, "RPBE against r²SCAN+rVV10": {"on_each_member's_sign": {"agree": 4, "disagree": 0}, "on_each_pair's_order": {"agree": 6, "disagree": 0}, "mean_difference": -1.99, "mean_absolute_difference_as_percent_of_the_mean_size": 35.4, "mean_absolute_difference_in_changes_between_members_as_percent_of_their_mean_size": 10.2}}}, {"quantity": "the energy to take up the last ligand from another reagent, in eV", "methods_and_checks": ["A model of a step in thermal atomic layer etching. Materials and reagents are varied systematically, so this pair needn't be a known or workable etch. Each value is the energy of its equation's right side less the left, so a large positive one is a very unfavourable step. What isn't in square brackets is a gas. Each gas is the one written molecule, though some would condense or form dimers, as those of Al and Ga do strongly. Plane-wave PAW DFT, with no zero-point terms. Learned potentials proposed the structures, r²SCAN+rVV10 converged them, and any other method is a single point on those. RPBE has no dispersion term, so can put a state that dispersion binds, as it does a large adsorbed molecule, far too high. This sort missed our check against the temperatures at which chlorosilanes and TiCl₄ begin to etch fluoride powders, which tests only an order. Over 17 cases, the energy of an atom's whole removal from one flat face in r²SCAN+rVV10 put 28 of 38 like pairs (74%) in the measured order, where the mark was 75% and chance gives 50%. Those cases rest on seven slabs, and no other ligand or sort of surface was tested. With two or more ligands on the atom, one search alone can miss a far lower form. "], "members": [{"member": "1", "note": "[surface] + Ga(NMe₂)₃ → [Hf with 1 NMe₂] + GaF(NMe₂)₂. It starts from a rebuilt surface, 0.09 eV below the prepared one in r²SCAN+rVV10, in which the Hf atom has 6 F as neighbours. HSE06-D3(BJ), rev-vdW-DF2 and above all RPBE put the prepared surface below the rebuilt one, which shifts their values wherever only one side is rebuilt. With 1 NMe₂, the Hf atom has moved 2.2 Å from its place in the rebuilt surface.", "r²SCAN+rVV10": -0.21, "ωB97M-V": -0.08}, {"member": "2", "note": "[Hf with 1 NMe₂] + Ga(NMe₂)₃ → [Hf with 2 NMe₂] + GaF(NMe₂)₂. It starts from a rebuilt surface, 0.09 eV below the prepared one in r²SCAN+rVV10, in which the Hf atom has 6 F as neighbours. HSE06-D3(BJ), rev-vdW-DF2 and above all RPBE put the prepared surface below the rebuilt one, which shifts their values wherever only one side is rebuilt. With 1 NMe₂, the Hf atom has moved 2.2 Å from its place in the rebuilt surface. With 2 NMe₂, the Hf atom has moved 2.1 Å from its place in the rebuilt surface.", "r²SCAN+rVV10": -0.06, "HSE06-D3(BJ)": -0.06, "rev-vdW-DF2": -0.04, "RPBE": 0.33, "ωB97M-V": -0.07}, {"member": "3", "note": "[Hf with 2 NMe₂] + Ga(NMe₂)₃ → [Hf with 3 NMe₂] + GaF(NMe₂)₂. It starts from a rebuilt surface, 0.09 eV below the prepared one in r²SCAN+rVV10, in which the Hf atom has 6 F as neighbours. HSE06-D3(BJ), rev-vdW-DF2 and above all RPBE put the prepared surface below the rebuilt one, which shifts their values wherever only one side is rebuilt. With 2 NMe₂, the Hf atom has moved 2.1 Å from its place in the rebuilt surface. With 3 NMe₂, the Hf atom has moved 2.3 Å from its place in the rebuilt surface, and is already partly removed.", "r²SCAN+rVV10": 0.32, "HSE06-D3(BJ)": 0.29, "rev-vdW-DF2": 0.34}, {"member": "4", "note": "[Hf with 3 NMe₂] + Ga(NMe₂)₃ → [Hf with 4 NMe₂] + GaF(NMe₂)₂. It starts from a rebuilt surface, 0.09 eV below the prepared one in r²SCAN+rVV10, in which the Hf atom has 6 F as neighbours. HSE06-D3(BJ), rev-vdW-DF2 and above all RPBE put the prepared surface below the rebuilt one, which shifts their values wherever only one side is rebuilt. With 3 NMe₂, the Hf atom has moved 2.3 Å from its place in the rebuilt surface, and is already partly removed. With 4 NMe₂, the Hf atom has moved 2.8 Å from its place in the rebuilt surface, and is already partly removed.", "r²SCAN+rVV10": 0.67, "HSE06-D3(BJ)": 0.63, "rev-vdW-DF2": 0.67, "ωB97M-V": 0.68}]}, {"quantity": "the energy of the whole removal from this site by that reagent, in eV", "methods_and_checks": ["A model of a step in thermal atomic layer etching. Materials and reagents are varied systematically, so this pair needn't be a known or workable etch. Each value is the energy of its equation's right side less the left, so a large positive one is a very unfavourable step. What isn't in square brackets is a gas. Each gas is the one written molecule, though some would condense or form dimers, as those of Al and Ga do strongly. Plane-wave PAW DFT, with no zero-point terms. Learned potentials proposed the structures, r²SCAN+rVV10 converged them, and any other method is a single point on those. RPBE has no dispersion term, so can put a state that dispersion binds, as it does a large adsorbed molecule, far too high. This sort missed our check against the temperatures at which chlorosilanes and TiCl₄ begin to etch fluoride powders, which tests only an order. Over 17 cases, the energy of an atom's whole removal from one flat face in r²SCAN+rVV10 put 28 of 38 like pairs (74%) in the measured order, where the mark was 75% and chance gives 50%. Those cases rest on seven slabs, and no other ligand or sort of surface was tested. With two or more ligands on the atom, one search alone can miss a far lower form. "], "members": [{"member": "1", "note": "[surface] + Ga(NMe₂)₃ → [vacancy] + HfF₃(NMe₂) + GaF(NMe₂)₂. It starts from a rebuilt surface, 0.09 eV below the prepared one in r²SCAN+rVV10, in which the Hf atom has 6 F as neighbours. HSE06-D3(BJ), rev-vdW-DF2 and above all RPBE put the prepared surface below the rebuilt one, which shifts their values wherever only one side is rebuilt.", "r²SCAN+rVV10": 2.58, "HSE06-D3(BJ)": 1.96, "rev-vdW-DF2": 1.63, "ωB97M-V": 2.67}, {"member": "2", "note": "[surface] + 2 Ga(NMe₂)₃ → [vacancy] + HfF₂(NMe₂)₂ + 2 GaF(NMe₂)₂. It starts from a rebuilt surface, 0.09 eV below the prepared one in r²SCAN+rVV10, in which the Hf atom has 6 F as neighbours. HSE06-D3(BJ), rev-vdW-DF2 and above all RPBE put the prepared surface below the rebuilt one, which shifts their values wherever only one side is rebuilt.", "r²SCAN+rVV10": 3.0, "HSE06-D3(BJ)": 2.38, "rev-vdW-DF2": 2.04, "ωB97M-V": 3.12}, {"member": "3", "note": "[surface] + 3 Ga(NMe₂)₃ → [vacancy] + HfF(NMe₂)₃ + 3 GaF(NMe₂)₂. It starts from a rebuilt surface, 0.09 eV below the prepared one in r²SCAN+rVV10, in which the Hf atom has 6 F as neighbours. HSE06-D3(BJ), rev-vdW-DF2 and above all RPBE put the prepared surface below the rebuilt one, which shifts their values wherever only one side is rebuilt.", "r²SCAN+rVV10": 3.45, "HSE06-D3(BJ)": 2.83, "rev-vdW-DF2": 2.49, "ωB97M-V": 3.6}, {"member": "4", "note": "[surface] + 4 Ga(NMe₂)₃ → [vacancy] + Hf(NMe₂)₄ + 4 GaF(NMe₂)₂. It starts from a rebuilt surface, 0.09 eV below the prepared one in r²SCAN+rVV10, in which the Hf atom has 6 F as neighbours. HSE06-D3(BJ), rev-vdW-DF2 and above all RPBE put the prepared surface below the rebuilt one, which shifts their values wherever only one side is rebuilt.", "r²SCAN+rVV10": 4.05, "HSE06-D3(BJ)": 3.38, "rev-vdW-DF2": 3.06, "ωB97M-V": 4.19}]}]}